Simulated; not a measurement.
{"formula": "NaGeVS3", "space_group": "P2_1/m", "property": "band gap", "method": {"name": "HSE06, without phonons or spin–orbit coupling", "program": "dft", "known_error": "In our tests on 44 magnetic insulators of 3d metals, HSE06 missed the measured gap, mostly an edge of absorption, by 0.7 eV on average, and was usually too wide."}, "notes": ["The least direct gap is taken within one spin.", "HSE06's band edges were sought on its k-mesh, at points where the ground state's bands lie at or near their edges, and where its own levels pointed to a narrower gap. So a place that symmetry doesn't fix is usually taken from those bands, and is only rough.", "HSE06 can open a false gap in a magnetic chalcogenide, pnictide or intermetallic compound of V, Cr, Fe, Co or Ni that is really a metal, or make a real gap far too wide: in one of our tests three times the measured one.", "Coordinates of k are in the reciprocal axes of the conventional cell.", "The remaining notes are on the crystal's structure and ground state.", "r²SCAN+rVV10 can choose the wrong magnetic order, or give one to a crystal that really has none."], "caution": "Some of these results are doubtful; see the notes after them.", "values": {"band_gap_eV": 1.04, "gap_type": "indirect", "valence_top_at": "near k = (0, 0.1, 0)", "conduction_bottom_at": "zone-boundary point k = (0, 0, 0.5)", "least_direct_gap_eV": 1.18, "least_direct_gap_at": "Γ"}, "structure": {"cell": {"a": 6.703, "b": 3.606, "c": 10.211, "beta": 103.73}, "sites": [["Na", "2e", 0.061, 0.25, 0.1805], ["Ge", "2e", 0.3717, 0.25, 0.5619], ["V", "2e", 0.5432, 0.25, 0.1297], ["S", "2e", 0.2613, 0.25, 0.9432], ["S", "2e", 0.6204, 0.25, 0.7657], ["S", "2e", 0.8006, 0.25, 0.3554]], "relaxed_in": "r²SCAN+rVV10", "starting_structure": "a calculated one from the Open Quantum Materials Database"}, "ground_state": {"method": "r²SCAN+rVV10", "program": "dft", "energy_above_hull_meV_per_atom": 36, "band_gap_eV": 0.33, "magnetic_order": "ferromagnetic", "kind_of_order_is_decided_in_this_method": false}, "notes_on_the_results": {"notes": ["Both edges belong to the majority spin.", "HSE06's state is the lower of two that were found with the d or f orbitals filled differently, by 8 meV per atom.", "The remaining notes are on the crystal's structure and ground state.", "The magnetic order is undecided, since the lowest states are too close to rank with confidence.", "The gap depends on the order: in r²SCAN+rVV10 and on the same k-points, another state, with opposed spins and no net moment, has a gap that is 0.07 eV wider."]}, "run_times": {"this_property": ["HSE06 single point with band energies, 2 runs (12 atoms, 30 k-points, bands at 10 k-points, spin-polarised): 70 to 84 s each on 16 vCPUs (Intel Xeon).", "PBEsol+U single point, 6 runs (12 atoms, 12 k-points, spin-polarised): 9 to 14 s each on 4 vCPUs (Intel Xeon), summing to 64 s.", "PBEsol+U search for the lowest filling of the orbitals (12 atoms, 12 k-points, spin-polarised, light settings): 1.8 min on 4 vCPUs (Intel Xeon).", "Together these used 53 vCPU-minutes."]}}